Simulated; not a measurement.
{"material": "Sc₃Si₅ on ZnO(0001)", "family": "contacts to zinc oxide and gallium oxide", "design": {"semiconductor": "ZnO", "face": "(0001)", "contact": "Sc3Si5"}, "name": "Sc₃Si₅ on ZnO(0001)", "semiconductor": "ZnO", "semiconductor_face": "(0001)", "contact": "Sc3Si5", "contact_structure": "AlB₂ type with ordered vacancies", "contact_space_group": "P-62m", "spin": "none, so any magnetic order is left out", "terminating_element": null, "segregated_element": null, "method": "Periodic cells of alternating semiconductor and contact, each with two interfaces and its own orientation of the contact, which takes the strain. The learned potential PET-MAD chose each cell's endings and arrangement. Our DFT code then relaxed all but the semiconductor's middle in r²SCAN (PAW, 480 eV). A barrier joins r²SCAN's Fermi level to the bulk's HSE06 band edges through the electrostatic potential in that middle, with spin–orbit coupling in the valence edge. It is the named face's, and the interface energy is the mean of that face's and the opposite one's. The interface energy is against the bulk semiconductor and the strained contact, whose strain energy is the learned potential's, at the chemical potentials given, which are in the middle of any range that is left free, and against the pure element for any added atoms. That with no reservoir has each cell at the potentials that favour it least, of those that the two crystals allow. A relaxation has settled once its forces are under 0.12 eV/Å and the next step promises under 0.03 eV, or once they are under 0.35 eV/Å and two steps have gained under 0.03 eV.", "check_against_measurements": {"summary": "This method failed its comparison with measurements on such contacts. Against published electron barriers of 28 contacts on ZnO and β-Ga₂O₃, it was 0.57 eV off (root mean square), and 0.28 eV too low on average. The difference between two contacts was 0.75 eV off, which is worse than the 0.25 eV of predicting none, as it makes barriers vary with the metal far more than measured ones do. Compounds and interface energies are unchecked. That comparison came before the search was made to favour stoichiometric faces, and a rerun of most of its cases was still worse than predicting none. The calculated gaps of ZnO and β-Ga₂O₃ are only 2.50 and 4.19 eV, against a measured 3.35 (as quoted in Allen's thesis, University of Canterbury, 2008) and 4.88 (as quoted by Mock et al., Physical Review B 96, 245205, 2017), so hole barriers are probably too low. So these values are this method's, and aren't known to be a real contact's.", "properties": {}}, "notes": ["on this polar face the barrier is rough, as the potential's slope in the semiconductor's middle is followed in a straight line to the face", "every interface is clean and at 0 K; the search lets the outer 3 to 4 Å of each crystal mix, which for a reactive metal can take up most or all of the contact, as that may be only 11 Å thick", "the search is short and can miss the lowest arrangement, and the barriers have no image lowering or band bending", "the k-mesh is shifted to leave out the zone's centre, so states at a band's very edge aren't sampled; a negative barrier means that the Fermi level lies in the band, and its size is rough", "VASP supplied the band edges' small steps from the k-mesh to the true extrema, and the spin–orbit shift", "in choosing the cells, any more or less O than a stoichiometric face has was priced at whichever end of the semiconductor's range of chemical potentials favours it least", "the search could add or remove outer atoms, so the element that meets the contact needn't be the one that usually ends this face"], "caution": "Some of these results are doubtful; see the notes after them.", "electron_barrier_eV": -1.22, "hole_barrier_eV": 3.71, "hse06_band_gap_eV": 2.5, "interface_energy_J_per_m2": -4.8, "interface_energy_with_no_reservoir_J_per_m2": -1.52, "values_are": "means over the cells", "cells_without_a_result": 0, "barrier_standard_error_eV": 0.27, "barrier_standard_error_is": "from the 0.27 eV by which such a contact's cells usually scatter", "chemical_potentials_against_the_elements_eV": {"Zn": -1.64, "O": -1.64, "Sc": -0.86, "Si": -0.51}, "cells": [{"contact_face": "(0001)", "contact_strains_percent": [2.8, 2.8], "area_angstrom2": 36.3, "formula": "O37Sc13Si15Zn30", "electron_barrier_eV": -1.22, "hole_barrier_eV": 3.71, "interface_energy_J_per_m2": -4.8, "rough_electron_barrier_at_the_opposite_face_eV": 0.25, "depth_of_the_deepest_atom_whose_bonding_differs_from_the_bulks_angstrom": 5.1, "k_mesh": [6, 6, 1], "largest_force_eV_per_angstrom": 0.085, "relaxation_settled": true, "thickest_mixed_layer_angstrom": 1.4, "contact_atoms": 28, "contact_atoms_over_3.6_angstrom_from_the_semiconductors": 13, "structure_from_the_learned_potential": {"lattice_angstrom": [[6.478, 0.0, 0.0], [-3.239, 5.61, 0.0], [-1.119, 0.787, 35.412]], "species": ["Si", "Si", "Si", "Si", "Si", "Sc", "Sc", "O", "O", "O", "O", "Sc", "Zn", "Zn", "O", "O", "O", "O", "Zn", "Zn", "Zn", "Zn", "O", "O", "O", "O", "Zn", "Zn", "Zn", "Zn", "O", "O", "O", "O", "Zn", "Zn", "Zn", "Zn", "O", "O", "O", "O", "Zn", "Zn", "Zn", "Zn", "O", "O", "O", "O", "Zn", "Zn", "Zn", "Zn", "O", "O", "O", "O", "Zn", "Zn", "Zn", "Zn", "Zn", "Zn", "O", "Zn", "Zn", "O", "O", "O", "O", "O", "Sc", "Sc", "O", "Sc", "Sc", "O", "O", "Si", "Si", "Si", "Si", "Si", "Sc", "Sc", "Sc", "Si", "Si", "Si", "Si", "Si", "Sc", "Sc", "Sc"], "cartesian_positions_angstrom": [[3.71, 2.469, -14.277], [5.348, 0.678, -14.234], [-1.939, 4.744, -14.304], [0.442, 4.424, -14.231], [1.289, 2.164, -14.242], [2.573, 4.203, -12.502], [0.0, 1.863, -11.605], [4.873, 2.824, -10.922], [3.164, 5.525, -10.962], [1.688, 2.951, -10.954], [-0.008, 5.642, -10.663], [3.267, 1.893, -10.169], [-1.61, 4.678, -10.184], [1.525, 4.739, -9.935], [-1.642, 4.663, -8.223], [3.242, 1.885, -8.181], [1.62, 4.67, -8.058], [0.016, 1.862, -8.207], [0.024, 0.062, -7.512], [-1.534, 2.791, -7.532], [1.552, 2.763, -7.483], [-0.051, 5.597, -7.476], [0.004, 0.001, -5.544], [4.86, 2.809, -5.567], [-0.009, 5.614, -5.54], [1.623, 2.804, -5.532], [1.624, 4.678, -4.902], [3.247, 1.88, -4.896], [-1.63, 4.668, -4.893], [-0.004, 1.868, -4.894], [1.619, 4.675, -2.929], [3.239, 1.87, -2.929], [-1.619, 4.675, -2.929], [0.0, 1.87, -2.929], [0.0, 0.0, -2.296], [4.858, 2.805, -2.296], [0.0, 5.61, -2.296], [1.619, 2.805, -2.296], [0.0, 0.0, -0.316], [4.858, 2.805, -0.316], [0.0, 5.61, -0.316], [1.619, 2.805, -0.316], [1.619, 4.675, 0.316], [3.239, 1.87, 0.316], [-1.619, 4.675, 0.316], [0.0, 1.87, 0.316], [1.619, 4.675, 2.296], [3.239, 1.87, 2.296], [-1.619, 4.675, 2.296], [0.0, 1.87, 2.296], [0.0, 0.0, 2.929], [4.858, 2.805, 2.929], [0.0, 5.61, 2.929], [1.619, 2.805, 2.929], [0.013, -0.016, 4.933], [4.856, 2.829, 4.935], [-0.023, 5.592, 4.935], [1.614, 2.803, 4.93], [1.616, 4.674, 5.506], [3.236, 1.861, 5.481], [-1.625, 4.688, 5.648], [-0.006, 1.86, 5.492], [1.619, 2.796, 7.994], [-1.629, 3.096, 7.761], [1.615, 4.714, 7.528], [-3.035, 5.497, 7.9], [-0.214, 5.504, 7.886], [3.278, 1.858, 7.512], [-0.047, 1.858, 7.526], [3.146, -0.052, 9.965], [4.836, 3.043, 9.843], [1.628, 2.799, 10.047], [1.585, 0.946, 11.202], [4.843, 1.076, 10.317], [6.536, -0.063, 9.996], [0.012, 3.725, 10.845], [3.212, 3.715, 10.933], [3.507, 1.772, 11.773], [6.17, 1.857, 11.788], [3.568, 1.529, 13.477], [2.716, -0.776, 13.387], [1.72, 3.425, 13.433], [5.995, 1.681, 13.506], [6.779, -0.596, 13.432], [4.675, -0.443, 15.424], [1.521, 1.363, 15.301], [4.664, 3.322, 15.368], [6.653, -0.06, 17.297], [4.056, 1.434, 17.304], [0.169, 2.901, 17.268], [2.54, 3.297, 17.231], [2.542, -0.45, 17.254], [4.623, -0.584, 19.177], [1.616, 1.427, 19.186], [4.636, 3.439, 19.182]]}, "structure_relaxed_in_r2scan": {"lattice_angstrom": [[6.478, 0.0, 0.0], [-3.239, 5.61, 0.0], [-1.128, 0.816, 35.325]], "species": ["Si", "Si", "Si", "Si", "Si", "Sc", "Sc", "O", "O", "O", "O", "Sc", "Zn", "Zn", "O", "O", "O", "O", "Zn", "Zn", "Zn", "Zn", "O", "O", "O", "O", "Zn", "Zn", "Zn", "Zn", "O", "O", "O", "O", "Zn", "Zn", "Zn", "Zn", "O", "O", "O", "O", "Zn", "Zn", "Zn", "Zn", "O", "O", "O", "O", "Zn", "Zn", "Zn", "Zn", "O", "O", "O", "O", "Zn", "Zn", "Zn", "Zn", "Zn", "Zn", "O", "Zn", "Zn", "O", "O", "O", "O", "O", "Sc", "Sc", "O", "Sc", "Sc", "O", "O", "Si", "Si", "Si", "Si", "Si", "Sc", "Sc", "Sc", "Si", "Si", "Si", "Si", "Si", "Sc", "Sc", "Sc"], "cartesian_positions_angstrom": [[3.67, 2.456, -14.2], [5.208, 0.652, -14.22], [-1.913, 4.683, -14.335], [0.413, 4.345, -14.187], [1.245, 2.074, -14.289], [2.567, 4.215, -12.526], [-0.009, 1.869, -11.638], [4.89, 2.813, -10.866], [3.185, 5.521, -10.958], [1.677, 2.956, -10.96], [0.001, 5.637, -10.624], [3.257, 1.901, -10.197], [-1.606, 4.676, -10.197], [1.553, 4.731, -9.958], [-1.638, 4.67, -8.212], [3.242, 1.899, -8.188], [1.625, 4.678, -8.066], [0.021, 1.868, -8.152], [0.029, 0.057, -7.52], [-1.541, 2.8, -7.542], [1.568, 2.777, -7.486], [-0.043, 5.611, -7.505], [0.004, 0.0, -5.533], [4.858, 2.811, -5.557], [-0.009, 5.618, -5.549], [1.625, 2.808, -5.518], [1.621, 4.684, -4.911], [3.248, 1.88, -4.904], [-1.626, 4.672, -4.903], [-0.004, 1.871, -4.909], [1.619, 4.675, -2.929], [3.239, 1.87, -2.929], [-1.619, 4.675, -2.929], [0.0, 1.87, -2.929], [0.0, 0.0, -2.296], [4.858, 2.805, -2.296], [0.0, 5.61, -2.296], [1.619, 2.805, -2.296], [0.0, 0.0, -0.316], [4.858, 2.805, -0.316], [0.0, 5.61, -0.316], [1.619, 2.805, -0.316], [1.619, 4.675, 0.316], [3.239, 1.87, 0.316], [-1.619, 4.675, 0.316], [0.0, 1.87, 0.316], [1.619, 4.675, 2.296], [3.239, 1.87, 2.296], [-1.619, 4.675, 2.296], [0.0, 1.87, 2.296], [0.0, 0.0, 2.929], [4.858, 2.805, 2.929], [0.0, 5.61, 2.929], [1.619, 2.805, 2.929], [0.035, -0.021, 4.935], [4.863, 2.839, 4.94], [-0.025, 5.587, 4.935], [1.623, 2.8, 4.916], [1.624, 4.673, 5.494], [3.244, 1.862, 5.482], [-1.616, 4.683, 5.684], [0.003, 1.862, 5.489], [1.633, 2.78, 8.036], [-1.618, 3.072, 7.809], [1.626, 4.688, 7.494], [-3.07, 5.511, 7.949], [-0.169, 5.505, 7.929], [3.283, 1.85, 7.49], [-0.03, 1.855, 7.499], [3.187, -0.065, 9.936], [4.851, 3.013, 9.813], [1.636, 2.798, 10.028], [1.578, 0.911, 11.283], [4.862, 1.074, 10.401], [6.532, -0.066, 9.973], [0.036, 3.715, 10.861], [3.216, 3.699, 10.957], [3.51, 1.746, 11.779], [6.163, 1.898, 11.824], [3.557, 1.5, 13.491], [2.697, -0.784, 13.403], [1.82, 3.417, 13.456], [5.963, 1.709, 13.55], [6.779, -0.549, 13.382], [4.662, -0.42, 15.383], [1.518, 1.369, 15.294], [4.6, 3.353, 15.334], [6.64, -0.096, 17.277], [4.002, 1.432, 17.275], [0.165, 2.958, 17.207], [2.513, 3.313, 17.207], [2.535, -0.441, 17.216], [4.582, -0.63, 19.139], [1.638, 1.435, 19.107], [4.591, 3.456, 19.104]]}}], "notes_on_the_results": {"notes": ["in cell 1 one or more of the contact's atoms have at least four O neighbours, as in their oxide, which the mixed layer's thickness can miss; the barrier is that of this reacted interface", "in cell 1 the two interfaces together hold much more O than the semiconductor's formula gives, as the search could add and remove atoms; a real contact with less O to draw on could have another barrier", "at electron barriers under 0.37 eV the Fermi level is inside r²SCAN's own conduction band, whose electrons may hold the barrier up", "a negative interface energy may mean that the two crystals gain by reacting, or may come from where a free chemical potential was put in its range. The barrier is that of the arrangements found, and another search could give a different one", "the search could add or remove atoms at the chemical potentials given, as if from a reservoir, and the interface energy includes what that gained; had the two crystals been their only source, with pure elements left over, the same cells would give −1.52 J/m², or less if those elements reacted in turn"]}, "run_times": ["structure search with the learned potential PET-MAD (95 atoms): 545 s on 16 vCPUs (AMD EPYC).", "r²SCAN relaxation in our DFT code (95 atoms): 76 s on 16 vCPUs (AMD EPYC).", "r²SCAN single point in our DFT code (95 atoms): 219 s on 16 vCPUs (AMD EPYC)."]}